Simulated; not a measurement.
{"formula": "Pd14ZnBi", "space_group": "P4/mmm", "property": "plasma frequency and Fermi velocity", "method": {"name": "r²SCAN", "program": "The DFT code and BoltzTraP2 26.3.1", "known_error": "In our tests on 28 metals, its plasma frequencies missed the measured ones by 13% in the median and were mostly too high, most of all in the magnets Fe and FeSn, at 1.7 and 2.6 times the measured."}, "notes": ["BoltzTraP2 interpolated the bands from 3600 irreducible k-points. The sums over the Fermi surface are at 300 K, without spin–orbit coupling. The plasma frequency is Drude's, unscreened. All electrons are taken to have one mean free path λ, which isn't calculated. Correlations that make electrons heavier are left out."], "values": {"plasma_frequency_eV": 3.75, "rms_fermi_velocity_1e5_m_per_s": 2.74, "resistivity_times_mean_free_path_1e-16_ohm_m2": 11.1, "lowest_plasma_frequency_eV": 3.55, "highest_plasma_frequency_eV": 3.84, "resistivity_times_mean_free_path_along_best_axis_1e-16_ohm_m2": 10.8, "resistivity_times_mean_free_path_along_worst_axis_1e-16_ohm_m2": 11.8}, "structure": {"cell": {"a": 5.644, "c": 7.713}, "sites": [["Pd", "1a", 0, 0, 0], ["Pd", "1c", 0.5, 0.5, 0], ["Pd", "2e", 0, 0.5, 0.5], ["Pd", "2f", 0, 0.5, 0], ["Pd", "8r", 0.2456, 0.2456, 0.2497], ["Zn", "1b", 0, 0, 0.5], ["Bi", "1d", 0.5, 0.5, 0.5]], "relaxed_in": "r²SCAN", "starting_structure": "a calculated one from the Alexandria database"}, "ground_state": {"method": "r²SCAN", "program": "dft", "energy_above_hull_meV_per_atom": 21, "magnetic_order": "none"}, "notes_on_the_results": {"notes": ["The plasma frequency is 3.84 eV in the ab plane and 3.55 along c, with a root mean square of 3.75. On their own k-mesh, these sums have 1.10 states per eV and atom at the Fermi level.", "The resistivity times λ is 10.8 × 10⁻¹⁶ Ω m² in the ab plane and 11.8 along c, with a harmonic mean of 11.1."]}, "run_times": {"this_property": ["r²SCAN single point with band energies, 19 runs (16 atoms, 245 k-points): from 12 s (bands at 40 k-points) to 79 s (bands at 320 k-points) on 16 vCPUs, summing to 11 min.", "BoltzTraP2, band interpolation and Boltzmann transport, 5 runs (16 atoms, 16 bands): from 7 s (40 irreducible k-points) to 23 s (1,377 irreducible k-points) on 4 vCPUs (AMD EPYC), summing to 54 s.", "BoltzTraP2, band interpolation and Boltzmann transport (16 atoms, 16 bands, 3,600 irreducible k-points): 76 s on 32 vCPUs (AMD EPYC).", "Together these used 3.6 vCPU-hours."]}}